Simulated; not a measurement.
{"material": "amorphous Al₀.₈P₀.₂O₁.₇ on GaN", "family": "amorphous insulators on GaN and silicon carbide", "design": {"channel": "GaN", "host": "Al", "guest": "P", "share": 0.2, "nitrogen": 0}, "what": "one periodic stack of amorphous Al₀.₈P₀.₂O₁.₇ and GaN(0001), with two interfaces", "formula": "Al37Ga120H18N120O87P9", "method": "Quenched from the melt with the learned potential PET-MAD, and partly relaxed in r²SCAN with the channel's inner planes held. The barriers use this stack's line-up, HSE06 edges for the channel, and dielectric-dependent PBE0 edges for the vibrating glass. The channel is two mirrored halves, whose backs are capped with hydrogen and face each other across a gap.", "check_against_measurements": {"summary": "Barriers for holes were compared with 18 photoemission values from three groups, mostly of simple oxides on GaN. A change of insulator within one group's values was 0.63 eV off, against 1.03 eV for predicting no change, but among the metal oxides alone it was hardly better than predicting no change. Barriers for electrons failed the same check (1.6 eV off, no better than no change), and oxynitrides, the interface's own dipole and the other properties are unchecked.", "properties": {"barrier for holes": {"bar": "missed, with an error in a change of 0.63 eV, where 0.5 was allowed and predicting no change gives 1.03", "least_change_taken_as_resolved": "0.65 eV"}}, "failed": {"barrier for electrons": "an error in a change of 1.63 eV, against a bar of 0.50 and 1.60 for predicting no change"}}, "known_limit": "Against 12 measured cases on GaN and SiC, ten of this method's conduction edges were within about 0.8 eV, as often high as low. MgO's was about 3 eV too low, and that of an oxide of Al and Ti 1.5 eV too high. So a change in the barrier for electrons between insulators was no better than predicting none.", "caveats": ["By our own rule, a cell is partly crystallised if its cations' strongest Bragg peak is over half a perfect crystal's. Glassy ones have 0.15 to 0.4 of it, and some lie between.", "The hybrid's gaps of these glasses can miss those of real films by about 2 eV either way. Silica's is 9.9 eV against a measured 8.9 (Afanas'ev and Stesmans, 2000), and MgO's barriers on GaN are 2.3 eV for holes and 0.1 for electrons, against a measured 1.2 and 2.8 (Supardan and colleagues, 2019)."], "against_photoemission": "This very pair wasn't compared. In the check's Al₂O₃ on GaN, the insulator's conduction edge over the channel's valence edge is 0.13 eV above the median of 3 series of measurements (whose values span 0.8 eV), and the barrier for holes is within 0.1 eV of the median of 2 series of measurements (whose values span 0.8 eV). This design may miss by another amount.", "quench_ps": 13.8, "partly_crystallised": false, "strongest_bragg_peak_of_the_cations": 0.275, "barriers_ev": {"electrons": 4.733, "holes": 0.229}, "r2scan_gap_at_one_k_point_ev": 0.118, "largest_force_left_ev_angstrom": 0.068, "structure_from_learned_potential": {"lattice_angstrom": [[9.567, 5.524, 0.0], [-9.567, 5.524, 0.0], [0.0, 0.0, 47.61]], "sites_fractional": [["Ga", 0.0003, 0.494, 0.5868], ["Ga", 0.1645, 0.8265, 0.5871], ["Ga", 0.0029, 0.9985, 0.5898], ["Ga", 0.167, 0.3319, 0.5897], ["Ga", 0.3347, 0.6641, 0.5861], ["Ga", 0.3333, 0.1579, 0.5927], ["Ga", 0.4994, 0.4924, 0.5892], ["Ga", 0.6669, 0.8225, 0.5896], ["Ga", 0.4976, 0.9948, 0.5898], ["Ga", 0.6612, 0.3219, 0.5895], ["Ga", 0.8334, 0.6621, 0.5883], ["Ga", 0.8264, 0.1529, 0.5876], ["N", 0.1655, 0.6625, 0.5738], ["N", 0.3307, 0.9947, 0.5758], ["N", 0.1708, 0.1662, 0.5776], ["N", 0.335, 0.4951, 0.5754], ["N", 0.5039, 0.8313, 0.5762], ["N", 0.4956, 0.324, 0.5764], ["N", 0.6654, 0.6577, 0.5753], ["N", 0.8343, 0.9897, 0.5756], ["N", 0.6632, 0.1598, 0.5748], ["N", 0.8303, 0.492, 0.5768], ["N", 0.9988, 0.8304, 0.5757], ["N", 0.9958, 0.323, 0.5759], ["Ga", 0.1667, 0.6667, 0.5335], ["Ga", 0.3337, 0.0005, 0.5349], ["Ga", 0.1682, 0.1669, 0.5356], ["Ga", 0.3338, 0.4987, 0.5345], ["Ga", 0.5014, 0.8342, 0.5348], ["Ga", 0.4988, 0.3315, 0.5353], ["Ga", 0.6662, 0.6656, 0.5346], ["Ga", 0.8337, 0.9982, 0.5347], ["Ga", 0.6659, 0.1659, 0.5344], ["Ga", 0.8322, 0.4985, 0.5348], ["Ga", 0.9997, 0.8335, 0.5345], ["Ga", 0.9996, 0.3314, 0.5346], ["N", 0.0, 0.5, 0.5213], ["N", 0.1667, 0.8333, 0.5213], ["N", 0.0, 0.0, 0.5213], ["N", 0.1667, 0.3333, 0.5213], ["N", 0.3333, 0.6667, 0.5213], ["N", 0.3333, 0.1667, 0.5213], ["N", 0.5, 0.5, 0.5213], ["N", 0.6667, 0.8333, 0.5213], ["N", 0.5, 0.0, 0.5213], ["N", 0.6667, 0.3333, 0.5213], ["N", 0.8333, 0.6667, 0.5213], ["N", 0.8333, 0.1667, 0.5213], ["Ga", 0.0, 0.5, 0.4802], ["Ga", 0.1667, 0.8333, 0.4802], ["Ga", 0.0, 0.0, 0.4802], ["Ga", 0.1667, 0.3333, 0.4802], ["Ga", 0.3333, 0.6667, 0.4802], ["Ga", 0.3333, 0.1667, 0.4802], ["Ga", 0.5, 0.5, 0.4802], ["Ga", 0.6667, 0.8333, 0.4802], ["Ga", 0.5, 0.0, 0.4802], ["Ga", 0.6667, 0.3333, 0.4802], ["Ga", 0.8333, 0.6667, 0.4802], ["Ga", 0.8333, 0.1667, 0.4802], ["N", 0.1667, 0.6667, 0.4668], ["N", 0.3333, 1.0, 0.4668], ["N", 0.1667, 0.1667, 0.4668], ["N", 0.3333, 0.5, 0.4668], ["N", 0.5, 0.8333, 0.4668], ["N", 0.5, 0.3333, 0.4668], ["N", 0.6667, 0.6667, 0.4668], ["N", 0.8333, 1.0, 0.4668], ["N", 0.6667, 0.1667, 0.4668], ["N", 0.8333, 0.5, 0.4668], ["N", 0.0, 0.8333, 0.4668], ["N", 1.0, 0.3333, 0.4668], ["Ga", 0.1667, 0.6667, 0.4257], ["Ga", 0.3333, 1.0, 0.4257], ["Ga", 0.1667, 0.1667, 0.4257], ["Ga", 0.3333, 0.5, 0.4257], ["Ga", 0.5, 0.8333, 0.4257], ["Ga", 0.5, 0.3333, 0.4257], ["Ga", 0.6667, 0.6667, 0.4257], ["Ga", 0.8333, 1.0, 0.4257], ["Ga", 0.6667, 0.1667, 0.4257], ["Ga", 0.8333, 0.5, 0.4257], ["Ga", 0.0, 0.8333, 0.4257], ["Ga", 1.0, 0.3333, 0.4257], ["N", 0.0, 0.5, 0.4122], ["N", 0.1667, 0.8333, 0.4122], ["N", 0.0, 0.0, 0.4122], ["N", 0.1667, 0.3333, 0.4122], ["N", 0.3333, 0.6667, 0.4122], ["N", 0.3333, 0.1667, 0.4122], ["N", 0.5, 0.5, 0.4122], ["N", 0.6667, 0.8333, 0.4122], ["N", 0.5, 0.0, 0.4122], ["N", 0.6667, 0.3333, 0.4122], ["N", 0.8333, 0.6667, 0.4122], ["N", 0.8333, 0.1667, 0.4122], ["Ga", 0.0, 0.5, 0.3711], ["Ga", 0.1667, 0.8333, 0.3711], ["Ga", 0.0, 0.0, 0.3711], ["Ga", 0.1667, 0.3333, 0.3711], ["Ga", 0.3333, 0.6667, 0.3711], ["Ga", 0.3333, 0.1667, 0.3711], ["Ga", 0.5, 0.5, 0.3711], ["Ga", 0.6667, 0.8333, 0.3711], ["Ga", 0.5, 0.0, 0.3711], ["Ga", 0.6667, 0.3333, 0.3711], ["Ga", 0.8333, 0.6667, 0.3711], ["Ga", 0.8333, 0.1667, 0.3711], ["N", 0.1667, 0.6667, 0.3577], ["N", 0.3333, 1.0, 0.3577], ["N", 0.1667, 0.1667, 0.3577], ["N", 0.3333, 0.5, 0.3577], ["N", 0.5, 0.8333, 0.3577], ["N", 0.5, 0.3333, 0.3577], ["N", 0.6667, 0.6667, 0.3577], ["N", 0.8333, 1.0, 0.3577], ["N", 0.6667, 0.1667, 0.3577], ["N", 0.8333, 0.5, 0.3577], ["N", 0.0, 0.8333, 0.3577], ["N", 1.0, 0.3333, 0.3577], ["H", 0.3333, 1.0, 0.3362], ["H", 0.1667, 0.1667, 0.3362], ["H", 0.3333, 0.5, 0.3362], ["H", 0.5, 0.8333, 0.3362], ["H", 0.6667, 0.6667, 0.3362], ["H", 0.6667, 0.1667, 0.3362], ["H", 0.8333, 0.5, 0.3362], ["H", 0.0, 0.8333, 0.3362], ["H", 1.0, 0.3333, 0.3362], ["Ga", 0.0072, 0.5101, 0.0003], ["Ga", 0.1665, 0.8349, 0.0031], ["Ga", 0.9939, 0.9961, 0.0002], ["Ga", 0.166, 0.3387, 0.0057], ["Ga", 0.3332, 0.6735, 0.998], ["Ga", 0.3377, 0.1687, 0.0053], ["Ga", 0.5042, 0.5008, 0.9965], ["Ga", 0.6665, 0.8363, 0.0035], ["Ga", 0.5039, 0.0007, 0.9978], ["Ga", 0.673, 0.3381, 0.9988], ["Ga", 0.831, 0.6698, 0.0008], ["Ga", 0.8342, 0.173, 0.9995], ["N", 0.1706, 0.671, 0.015], ["N", 0.3355, 0.0026, 0.0137], ["N", 0.1657, 0.167, 0.0105], ["N", 0.3376, 0.5037, 0.0112], ["N", 0.4991, 0.8333, 0.014], ["N", 0.5032, 0.335, 0.0131], ["N", 0.664, 0.6656, 0.0139], ["N", 0.8368, 0.0072, 0.0139], ["N", 0.666, 0.1698, 0.0131], ["N", 0.8373, 0.507, 0.0134], ["N", 0.9965, 0.8351, 0.0144], ["N", 0.0036, 0.3414, 0.015], ["Ga", 0.1672, 0.6661, 0.0551], ["Ga", 0.3348, 0.9991, 0.0552], ["Ga", 0.1655, 0.1655, 0.0556], ["Ga", 0.3366, 0.5034, 0.0541], ["Ga", 0.4991, 0.8334, 0.0546], ["Ga", 0.5029, 0.3356, 0.0547], ["Ga", 0.6663, 0.666, 0.0547], ["Ga", 0.8337, 0.0017, 0.0549], ["Ga", 0.6661, 0.1669, 0.0539], ["Ga", 0.8341, 0.501, 0.0544], ["Ga", 0.9987, 0.8325, 0.0552], ["Ga", 0.9986, 0.3343, 0.0556], ["N", 0.0, 0.5, 0.068], ["N", 0.1667, 0.8333, 0.068], ["N", 0.0, 0.0, 0.068], ["N", 0.1667, 0.3333, 0.068], ["N", 0.3333, 0.6667, 0.068], ["N", 0.3333, 0.1667, 0.068], ["N", 0.5, 0.5, 0.068], ["N", 0.6667, 0.8333, 0.068], ["N", 0.5, 0.0, 0.068], ["N", 0.6667, 0.3333, 0.068], ["N", 0.8333, 0.6667, 0.068], ["N", 0.8333, 0.1667, 0.068], ["Ga", 0.0, 0.5, 0.1091], ["Ga", 0.1667, 0.8333, 0.1091], ["Ga", 0.0, 0.0, 0.1091], ["Ga", 0.1667, 0.3333, 0.1091], ["Ga", 0.3333, 0.6667, 0.1091], ["Ga", 0.3333, 0.1667, 0.1091], ["Ga", 0.5, 0.5, 0.1091], ["Ga", 0.6667, 0.8333, 0.1091], ["Ga", 0.5, 0.0, 0.1091], ["Ga", 0.6667, 0.3333, 0.1091], ["Ga", 0.8333, 0.6667, 0.1091], ["Ga", 0.8333, 0.1667, 0.1091], ["N", 0.1667, 0.6667, 0.1225], ["N", 0.3333, 1.0, 0.1225], ["N", 0.1667, 0.1667, 0.1225], ["N", 0.3333, 0.5, 0.1225], ["N", 0.5, 0.8333, 0.1225], ["N", 0.5, 0.3333, 0.1225], ["N", 0.6667, 0.6667, 0.1225], ["N", 0.8333, 1.0, 0.1225], ["N", 0.6667, 0.1667, 0.1225], ["N", 0.8333, 0.5, 0.1225], ["N", 0.0, 0.8333, 0.1225], ["N", 1.0, 0.3333, 0.1225], ["Ga", 0.1667, 0.6667, 0.1637], ["Ga", 0.3333, 1.0, 0.1637], ["Ga", 0.1667, 0.1667, 0.1637], ["Ga", 0.3333, 0.5, 0.1637], ["Ga", 0.5, 0.8333, 0.1637], ["Ga", 0.5, 0.3333, 0.1637], ["Ga", 0.6667, 0.6667, 0.1637], ["Ga", 0.8333, 1.0, 0.1637], ["Ga", 0.6667, 0.1667, 0.1637], ["Ga", 0.8333, 0.5, 0.1637], ["Ga", 0.0, 0.8333, 0.1637], ["Ga", 1.0, 0.3333, 0.1637], ["N", 0.0, 0.5, 0.1771], ["N", 0.1667, 0.8333, 0.1771], ["N", 0.0, 0.0, 0.1771], ["N", 0.1667, 0.3333, 0.1771], ["N", 0.3333, 0.6667, 0.1771], ["N", 0.3333, 0.1667, 0.1771], ["N", 0.5, 0.5, 0.1771], ["N", 0.6667, 0.8333, 0.1771], ["N", 0.5, 0.0, 0.1771], ["N", 0.6667, 0.3333, 0.1771], ["N", 0.8333, 0.6667, 0.1771], ["N", 0.8333, 0.1667, 0.1771], ["Ga", 0.0, 0.5, 0.2182], ["Ga", 0.1667, 0.8333, 0.2182], ["Ga", 0.0, 0.0, 0.2182], ["Ga", 0.1667, 0.3333, 0.2182], ["Ga", 0.3333, 0.6667, 0.2182], ["Ga", 0.3333, 0.1667, 0.2182], ["Ga", 0.5, 0.5, 0.2182], ["Ga", 0.6667, 0.8333, 0.2182], ["Ga", 0.5, 0.0, 0.2182], ["Ga", 0.6667, 0.3333, 0.2182], ["Ga", 0.8333, 0.6667, 0.2182], ["Ga", 0.8333, 0.1667, 0.2182], ["N", 0.1667, 0.6667, 0.2316], ["N", 0.3333, 1.0, 0.2316], ["N", 0.1667, 0.1667, 0.2316], ["N", 0.3333, 0.5, 0.2316], ["N", 0.5, 0.8333, 0.2316], ["N", 0.5, 0.3333, 0.2316], ["N", 0.6667, 0.6667, 0.2316], ["N", 0.8333, 1.0, 0.2316], ["N", 0.6667, 0.1667, 0.2316], ["N", 0.8333, 0.5, 0.2316], ["N", 0.0, 0.8333, 0.2316], ["N", 1.0, 0.3333, 0.2316], ["H", 0.3333, 1.0, 0.2531], ["H", 0.1667, 0.1667, 0.2531], ["H", 0.3333, 0.5, 0.2531], ["H", 0.5, 0.8333, 0.2531], ["H", 0.6667, 0.6667, 0.2531], ["H", 0.6667, 0.1667, 0.2531], ["H", 0.8333, 0.5, 0.2531], ["H", 0.0, 0.8333, 0.2531], ["H", 1.0, 0.3333, 0.2531], ["O", 0.1715, 0.3802, 0.628], ["O", 0.9354, 0.0419, 0.8558], ["P", 0.8048, 0.8321, 0.9486], ["Al", 0.96, 0.8004, 0.7987], ["O", 0.1316, 0.4101, 0.7667], ["O", 0.2676, 0.864, 0.7394], ["O", 0.2547, 0.3352, 0.7113], ["O", 0.2049, 0.627, 0.7176], ["Al", 0.4537, 0.0243, 0.8061], ["O", 0.4871, 0.0544, 0.702], ["O", 0.7236, 0.066, 0.8771], ["O", 0.7209, 0.3075, 0.8653], ["Al", 0.8854, 0.1721, 0.856], ["O", 0.0147, 0.338, 0.8636], ["Al", 0.2198, 0.9742, 0.7603], ["O", 0.22, 0.6356, 0.8419], ["O", 0.7594, 0.0963, 0.7163], ["O", 0.0196, 0.5257, 0.9614], ["P", 0.5867, 0.6861, 0.701], ["O", 0.7191, 0.5029, 0.9083], ["O", 0.102, 0.2719, 0.8058], ["O", 0.5924, 0.5325, 0.7819], ["O", 0.9998, 0.8696, 0.6676], ["O", 0.5077, 0.8683, 0.7446], ["O", 0.523, 0.7768, 0.792], ["Al", 0.9609, 0.3046, 0.7964], ["O", 0.1211, 0.1198, 0.6783], ["Al", 0.3168, 0.9651, 0.6438], ["O", 0.7062, 0.4, 0.7633], ["O", 0.4559, 0.5396, 0.6892], ["O", 0.5253, 0.4752, 0.9603], ["Al", 0.3503, 0.6915, 0.8102], ["O", 0.724, 0.3864, 0.9615], ["O", 0.8717, 0.2242, 0.9642], ["O", 0.3092, 0.6454, 0.6243], ["O", 0.9293, 0.8205, 0.8705], ["O", 0.4751, 0.993, 0.6285], ["O", 0.0241, 0.3408, 0.7121], ["Al", 0.1803, 0.4562, 0.7294], ["Al", 0.5146, 0.3285, 0.6465], ["O", 0.862, 0.2538, 0.7643], ["Al", 0.5872, 0.9735, 0.7041], ["O", 0.6256, 0.2741, 0.6276], ["O", 0.8247, 0.2093, 0.8227], ["Al", 0.082, 0.8919, 0.9386], ["O", 0.8787, 0.369, 0.9131], ["P", 0.7025, 0.4915, 0.7868], ["O", 0.5291, 0.4821, 0.6276], ["Al", 0.4748, 0.5129, 0.7548], ["O", 0.7948, 0.6881, 0.9583], ["Al", 0.8592, 0.259, 0.6987], ["P", 0.4084, 0.3888, 0.7018], ["O", 0.6787, 0.4705, 0.6644], ["Al", 0.064, 0.6189, 0.7886], ["O", 0.6352, 0.0073, 0.6675], ["Al", 0.3178, 0.729, 0.7462], ["O", 0.6762, 0.4061, 0.814], ["O", 0.2812, 0.8089, 0.9203], ["Al", 0.8507, 0.4009, 0.7478], ["Al", 0.599, 0.1249, 0.8708], ["O", 0.1878, 0.8541, 0.8708], ["O", 0.9624, 0.9389, 0.9597], ["Al", 0.0012, 0.7393, 0.6477], ["O", 0.9622, 0.5683, 0.8695], ["Al", 0.8127, 0.4384, 0.89], ["P", 0.0085, 0.0085, 0.6602], ["Al", 0.2952, 0.9544, 0.9002], ["O", 0.6732, 0.7908, 0.6282], ["Al", 0.1566, 0.6672, 0.6864], ["O", 0.3238, 0.3525, 0.7727], ["O", 0.0413, 0.5135, 0.6249], ["Al", 0.8593, 0.1059, 0.7466], ["Al", 0.6827, 0.8994, 0.8928], ["O", 0.3382, 0.0483, 0.7872], ["Al", 0.7114, 0.2826, 0.8283], ["O", 0.2381, 0.0656, 0.7255], ["O", 0.699, 0.8518, 0.9653], ["O", 0.6217, 0.6667, 0.7304], ["O", 0.0199, 0.7301, 0.9202], ["O", 0.1836, 0.5437, 0.6672], ["O", 0.5876, 0.0291, 0.7855], ["Al", 0.053, 0.4928, 0.8485], ["O", 0.0103, 0.1094, 0.7386], ["O", 0.8448, 0.6718, 0.6276], ["Al", 0.6718, 0.4964, 0.9421], ["O", 0.3095, 0.6904, 0.9607], ["O", 0.2491, 0.8598, 0.6775], ["Al", 0.014, 0.7362, 0.8828], ["O", 0.8655, 0.8459, 0.8216], ["O", 0.4912, 0.4017, 0.7276], ["O", 0.3509, 0.1452, 0.6325], ["O", 0.4143, 0.2997, 0.6784], ["O", 0.3821, 0.8643, 0.8243], ["O", 0.8445, 0.6242, 0.7903], ["Al", 0.436, 0.8422, 0.9378], ["Al", 0.1473, 0.6908, 0.9437], ["P", 0.2256, 0.3867, 0.7885], ["O", 0.3597, 0.5765, 0.7439], ["O", 0.2472, 0.6931, 0.7813], ["O", 0.762, 0.09, 0.6232], ["O", 0.314, 0.5142, 0.8072], ["Al", 0.2168, 0.7938, 0.8389], ["O", 0.6989, 0.7126, 0.6789], ["Al", 0.1393, 0.1448, 0.7157], ["O", 0.8085, 0.3826, 0.712], ["P", 0.5931, 0.9053, 0.7729], ["O", 0.5396, 0.792, 0.6967], ["O", 0.0791, 0.7522, 0.8149], ["P", 0.8602, 0.8824, 0.8521], ["Al", 0.8132, 0.4496, 0.6782], ["O", 0.9944, 0.5538, 0.7565], ["O", 0.8038, 0.8596, 0.9181], ["O", 0.981, 0.614, 0.6738], ["O", 0.0506, 0.897, 0.771], ["Al", 0.3142, 0.972, 0.7098], ["O", 0.4667, 0.0593, 0.8937], ["O", 0.9943, 0.468, 0.8117], ["Al", 0.7234, 0.9458, 0.6474], ["O", 0.2088, 0.022, 0.9201], ["O", 0.7093, 0.8214, 0.863], ["O", 0.4997, 0.9829, 0.9612], ["Al", 0.663, 0.1471, 0.6445], ["O", 0.7453, 0.9528, 0.7661], ["P", 0.1764, 0.5178, 0.6361], ["Al", 0.8698, 0.3625, 0.9476], ["O", 0.1363, 0.82, 0.9659], ["O", 0.1582, 0.8324, 0.6266], ["O", 0.5463, 0.8283, 0.9151], ["O", 0.0334, 0.035, 0.6283], ["O", 0.8717, 0.0018, 0.6678], ["O", 0.5497, 0.1297, 0.8346], ["Al", 0.6809, 0.6236, 0.6464], ["O", 0.8034, 0.2885, 0.6652]]}, "structure_after_r2scan": {"lattice_angstrom": [[9.567, 5.524, 0.0], [-9.567, 5.524, 0.0], [0.0, 0.0, 47.61]], "sites_fractional": [["Ga", 0.9998, 0.4964, 0.5871], ["Ga", 0.164, 0.8287, 0.5876], ["Ga", 0.0028, 0.001, 0.5901], ["Ga", 0.1663, 0.3346, 0.5903], ["Ga", 0.3343, 0.6662, 0.5863], ["Ga", 0.333, 0.1604, 0.593], ["Ga", 0.4995, 0.4952, 0.5892], ["Ga", 0.6671, 0.8258, 0.5896], ["Ga", 0.4968, 0.9969, 0.5904], ["Ga", 0.6604, 0.3239, 0.5899], ["Ga", 0.8326, 0.6643, 0.5885], ["Ga", 0.8253, 0.1552, 0.5881], ["N", 0.1653, 0.6649, 0.5738], ["N", 0.3303, 0.9968, 0.5759], ["N", 0.1705, 0.1691, 0.5776], ["N", 0.3344, 0.4972, 0.5754], ["N", 0.5033, 0.8335, 0.5763], ["N", 0.4955, 0.3264, 0.5764], ["N", 0.6654, 0.6605, 0.5752], ["N", 0.8346, 0.9929, 0.5756], ["N", 0.6621, 0.1618, 0.5749], ["N", 0.83, 0.4942, 0.5768], ["N", 0.9985, 0.8328, 0.5758], ["N", 0.9952, 0.3252, 0.5761], ["Ga", 0.1666, 0.6672, 0.5338], ["Ga", 0.3336, 0.0007, 0.5353], ["Ga", 0.1683, 0.1675, 0.5359], ["Ga", 0.3337, 0.499, 0.5347], ["Ga", 0.5014, 0.8347, 0.5351], ["Ga", 0.4987, 0.3316, 0.5355], ["Ga", 0.6662, 0.6659, 0.5347], ["Ga", 0.8338, 0.9987, 0.5349], ["Ga", 0.6656, 0.1661, 0.5347], ["Ga", 0.8321, 0.4987, 0.5351], ["Ga", 0.9997, 0.8339, 0.5349], ["Ga", 0.9995, 0.3316, 0.5349], ["N", 0.0, 0.5, 0.5213], ["N", 0.1667, 0.8333, 0.5213], ["N", 0.0, 0.0, 0.5213], ["N", 0.1667, 0.3333, 0.5213], ["N", 0.3333, 0.6667, 0.5213], ["N", 0.3333, 0.1667, 0.5213], ["N", 0.5, 0.5, 0.5213], ["N", 0.6667, 0.8333, 0.5213], ["N", 0.5, 0.0, 0.5213], ["N", 0.6667, 0.3333, 0.5213], ["N", 0.8333, 0.6667, 0.5213], ["N", 0.8333, 0.1667, 0.5213], ["Ga", 0.0, 0.5, 0.4802], ["Ga", 0.1667, 0.8333, 0.4802], ["Ga", 0.0, 0.0, 0.4802], ["Ga", 0.1667, 0.3333, 0.4802], ["Ga", 0.3333, 0.6667, 0.4802], ["Ga", 0.3333, 0.1667, 0.4802], ["Ga", 0.5, 0.5, 0.4802], ["Ga", 0.6667, 0.8333, 0.4802], ["Ga", 0.5, 0.0, 0.4802], ["Ga", 0.6667, 0.3333, 0.4802], ["Ga", 0.8333, 0.6667, 0.4802], ["Ga", 0.8333, 0.1667, 0.4802], ["N", 0.1667, 0.6667, 0.4668], ["N", 0.3333, 1.0, 0.4668], ["N", 0.1667, 0.1667, 0.4668], ["N", 0.3333, 0.5, 0.4668], ["N", 0.5, 0.8333, 0.4668], ["N", 0.5, 0.3333, 0.4668], ["N", 0.6667, 0.6667, 0.4668], ["N", 0.8333, 1.0, 0.4668], ["N", 0.6667, 0.1667, 0.4668], ["N", 0.8333, 0.5, 0.4668], ["N", 0.0, 0.8333, 0.4668], ["N", 1.0, 0.3333, 0.4668], ["Ga", 0.1667, 0.6667, 0.4257], ["Ga", 0.3333, 1.0, 0.4257], ["Ga", 0.1667, 0.1667, 0.4257], ["Ga", 0.3333, 0.5, 0.4257], ["Ga", 0.5, 0.8333, 0.4257], ["Ga", 0.5, 0.3333, 0.4257], ["Ga", 0.6667, 0.6667, 0.4257], ["Ga", 0.8333, 1.0, 0.4257], ["Ga", 0.6667, 0.1667, 0.4257], ["Ga", 0.8333, 0.5, 0.4257], ["Ga", 0.0, 0.8333, 0.4257], ["Ga", 1.0, 0.3333, 0.4257], ["N", 0.0, 0.5, 0.4122], ["N", 0.1667, 0.8333, 0.4122], ["N", 0.0, 0.0, 0.4122], ["N", 0.1667, 0.3333, 0.4122], ["N", 0.3333, 0.6667, 0.4122], ["N", 0.3333, 0.1667, 0.4122], ["N", 0.5, 0.5, 0.4122], ["N", 0.6667, 0.8333, 0.4122], ["N", 0.5, 0.0, 0.4122], ["N", 0.6667, 0.3333, 0.4122], ["N", 0.8333, 0.6667, 0.4122], ["N", 0.8333, 0.1667, 0.4122], ["Ga", 0.0, 0.5, 0.3711], ["Ga", 0.1667, 0.8333, 0.3711], ["Ga", 0.0, 0.0, 0.3711], ["Ga", 0.1667, 0.3333, 0.3711], ["Ga", 0.3333, 0.6667, 0.3711], ["Ga", 0.3333, 0.1667, 0.3711], ["Ga", 0.5, 0.5, 0.3711], ["Ga", 0.6667, 0.8333, 0.3711], ["Ga", 0.5, 0.0, 0.3711], ["Ga", 0.6667, 0.3333, 0.3711], ["Ga", 0.8333, 0.6667, 0.3711], ["Ga", 0.8333, 0.1667, 0.3711], ["N", 0.1667, 0.6667, 0.3577], ["N", 0.3333, 1.0, 0.3577], ["N", 0.1667, 0.1667, 0.3577], ["N", 0.3333, 0.5, 0.3577], ["N", 0.5, 0.8333, 0.3577], ["N", 0.5, 0.3333, 0.3577], ["N", 0.6667, 0.6667, 0.3577], ["N", 0.8333, 1.0, 0.3577], ["N", 0.6667, 0.1667, 0.3577], ["N", 0.8333, 0.5, 0.3577], ["N", 0.0, 0.8333, 0.3577], ["N", 1.0, 0.3333, 0.3577], ["H", 0.3333, 1.0, 0.3362], ["H", 0.1667, 0.1667, 0.3362], ["H", 0.3333, 0.5, 0.3362], ["H", 0.5, 0.8333, 0.3362], ["H", 0.6667, 0.6667, 0.3362], ["H", 0.6667, 0.1667, 0.3362], ["H", 0.8333, 0.5, 0.3362], ["H", 0.0, 0.8333, 0.3362], ["H", 1.0, 0.3333, 0.3362], ["Ga", 0.0073, 0.5109, 0.9999], ["Ga", 0.1661, 0.8354, 0.0026], ["Ga", 0.9929, 0.9959, 0.9999], ["Ga", 0.1659, 0.3392, 0.0047], ["Ga", 0.333, 0.6751, 0.9973], ["Ga", 0.3384, 0.1696, 0.005], ["Ga", 0.5043, 0.5017, 0.9965], ["Ga", 0.6662, 0.8366, 0.003], ["Ga", 0.5038, 0.0016, 0.9974], ["Ga", 0.6732, 0.3385, 0.9983], ["Ga", 0.831, 0.67, 0.9999], ["Ga", 0.8341, 0.1738, 0.9989], ["N", 0.1705, 0.6718, 0.0149], ["N", 0.3353, 0.0028, 0.0137], ["N", 0.1653, 0.1669, 0.0108], ["N", 0.3374, 0.5046, 0.011], ["N", 0.4994, 0.8342, 0.0138], ["N", 0.5038, 0.3358, 0.0131], ["N", 0.6651, 0.6669, 0.0139], ["N", 0.8366, 0.0081, 0.0137], ["N", 0.6661, 0.1704, 0.013], ["N", 0.8374, 0.5077, 0.0133], ["N", 0.996, 0.8354, 0.0143], ["N", 0.0038, 0.342, 0.0146], ["Ga", 0.1672, 0.6662, 0.0548], ["Ga", 0.3347, 0.9991, 0.0549], ["Ga", 0.1653, 0.1656, 0.0552], ["Ga", 0.3364, 0.5034, 0.0537], ["Ga", 0.499, 0.8334, 0.0543], ["Ga", 0.503, 0.3356, 0.0545], ["Ga", 0.6666, 0.6662, 0.0545], ["Ga", 0.8337, 0.0019, 0.0546], ["Ga", 0.666, 0.167, 0.0537], ["Ga", 0.8341, 0.5013, 0.0541], ["Ga", 0.9985, 0.8324, 0.0549], ["Ga", 0.9987, 0.3345, 0.0551], ["N", 0.0, 0.5, 0.068], ["N", 0.1667, 0.8333, 0.068], ["N", 0.0, 0.0, 0.068], ["N", 0.1667, 0.3333, 0.068], ["N", 0.3333, 0.6667, 0.068], ["N", 0.3333, 0.1667, 0.068], ["N", 0.5, 0.5, 0.068], ["N", 0.6667, 0.8333, 0.068], ["N", 0.5, 0.0, 0.068], ["N", 0.6667, 0.3333, 0.068], ["N", 0.8333, 0.6667, 0.068], ["N", 0.8333, 0.1667, 0.068], ["Ga", 0.0, 0.5, 0.1091], ["Ga", 0.1667, 0.8333, 0.1091], ["Ga", 0.0, 0.0, 0.1091], ["Ga", 0.1667, 0.3333, 0.1091], ["Ga", 0.3333, 0.6667, 0.1091], ["Ga", 0.3333, 0.1667, 0.1091], ["Ga", 0.5, 0.5, 0.1091], ["Ga", 0.6667, 0.8333, 0.1091], ["Ga", 0.5, 0.0, 0.1091], ["Ga", 0.6667, 0.3333, 0.1091], ["Ga", 0.8333, 0.6667, 0.1091], ["Ga", 0.8333, 0.1667, 0.1091], ["N", 0.1667, 0.6667, 0.1225], ["N", 0.3333, 1.0, 0.1225], ["N", 0.1667, 0.1667, 0.1225], ["N", 0.3333, 0.5, 0.1225], ["N", 0.5, 0.8333, 0.1225], ["N", 0.5, 0.3333, 0.1225], ["N", 0.6667, 0.6667, 0.1225], ["N", 0.8333, 1.0, 0.1225], ["N", 0.6667, 0.1667, 0.1225], ["N", 0.8333, 0.5, 0.1225], ["N", 0.0, 0.8333, 0.1225], ["N", 1.0, 0.3333, 0.1225], ["Ga", 0.1667, 0.6667, 0.1637], ["Ga", 0.3333, 1.0, 0.1637], ["Ga", 0.1667, 0.1667, 0.1637], ["Ga", 0.3333, 0.5, 0.1637], ["Ga", 0.5, 0.8333, 0.1637], ["Ga", 0.5, 0.3333, 0.1637], ["Ga", 0.6667, 0.6667, 0.1637], ["Ga", 0.8333, 1.0, 0.1637], ["Ga", 0.6667, 0.1667, 0.1637], ["Ga", 0.8333, 0.5, 0.1637], ["Ga", 0.0, 0.8333, 0.1637], ["Ga", 1.0, 0.3333, 0.1637], ["N", 0.0, 0.5, 0.1771], ["N", 0.1667, 0.8333, 0.1771], ["N", 0.0, 0.0, 0.1771], ["N", 0.1667, 0.3333, 0.1771], ["N", 0.3333, 0.6667, 0.1771], ["N", 0.3333, 0.1667, 0.1771], ["N", 0.5, 0.5, 0.1771], ["N", 0.6667, 0.8333, 0.1771], ["N", 0.5, 0.0, 0.1771], ["N", 0.6667, 0.3333, 0.1771], ["N", 0.8333, 0.6667, 0.1771], ["N", 0.8333, 0.1667, 0.1771], ["Ga", 0.0, 0.5, 0.2182], ["Ga", 0.1667, 0.8333, 0.2182], ["Ga", 0.0, 0.0, 0.2182], ["Ga", 0.1667, 0.3333, 0.2182], ["Ga", 0.3333, 0.6667, 0.2182], ["Ga", 0.3333, 0.1667, 0.2182], ["Ga", 0.5, 0.5, 0.2182], ["Ga", 0.6667, 0.8333, 0.2182], ["Ga", 0.5, 0.0, 0.2182], ["Ga", 0.6667, 0.3333, 0.2182], ["Ga", 0.8333, 0.6667, 0.2182], ["Ga", 0.8333, 0.1667, 0.2182], ["N", 0.1667, 0.6667, 0.2316], ["N", 0.3333, 1.0, 0.2316], ["N", 0.1667, 0.1667, 0.2316], ["N", 0.3333, 0.5, 0.2316], ["N", 0.5, 0.8333, 0.2316], ["N", 0.5, 0.3333, 0.2316], ["N", 0.6667, 0.6667, 0.2316], ["N", 0.8333, 1.0, 0.2316], ["N", 0.6667, 0.1667, 0.2316], ["N", 0.8333, 0.5, 0.2316], ["N", 0.0, 0.8333, 0.2316], ["N", 1.0, 0.3333, 0.2316], ["H", 0.3333, 1.0, 0.2531], ["H", 0.1667, 0.1667, 0.2531], ["H", 0.3333, 0.5, 0.2531], ["H", 0.5, 0.8333, 0.2531], ["H", 0.6667, 0.6667, 0.2531], ["H", 0.6667, 0.1667, 0.2531], ["H", 0.8333, 0.5, 0.2531], ["H", 0.0, 0.8333, 0.2531], ["H", 1.0, 0.3333, 0.2531], ["O", 0.172, 0.3884, 0.6282], ["O", 0.9359, 0.0519, 0.8571], ["P", 0.8031, 0.8324, 0.9484], ["Al", 0.9573, 0.8085, 0.7983], ["O", 0.123, 0.4133, 0.7672], ["O", 0.2664, 0.872, 0.7398], ["O", 0.2479, 0.3374, 0.7109], ["O", 0.1966, 0.6315, 0.7185], ["Al", 0.449, 0.0323, 0.8064], ["O", 0.4782, 0.0564, 0.6999], ["O", 0.7217, 0.0725, 0.8769], ["O", 0.7184, 0.3129, 0.8658], ["Al", 0.8839, 0.1806, 0.8558], ["O", 0.0127, 0.3456, 0.8637], ["Al", 0.217, 0.9814, 0.7608], ["O", 0.2162, 0.6422, 0.8417], ["O", 0.7506, 0.1026, 0.7169], ["O", 0.0196, 0.5291, 0.9613], ["P", 0.5761, 0.6906, 0.701], ["O", 0.7183, 0.5079, 0.908], ["O", 0.0965, 0.275, 0.806], ["O", 0.5792, 0.5336, 0.783], ["O", 0.9866, 0.8697, 0.667], ["O", 0.5046, 0.8751, 0.7444], ["O", 0.5183, 0.7831, 0.7919], ["Al", 0.9574, 0.3109, 0.7962], ["O", 0.1229, 0.1195, 0.6783], ["Al", 0.3146, 0.9699, 0.6448], ["O", 0.696, 0.4052, 0.7646], ["O", 0.4487, 0.5427, 0.6891], ["O", 0.5252, 0.477, 0.9603], ["Al", 0.3468, 0.6971, 0.8102], ["O", 0.7228, 0.3875, 0.9612], ["O", 0.8702, 0.2275, 0.9637], ["O", 0.3091, 0.6526, 0.6242], ["O", 0.9305, 0.8297, 0.8707], ["O", 0.4714, 0.996, 0.6288], ["O", 0.0208, 0.3488, 0.7111], ["Al", 0.1729, 0.4607, 0.7298], ["Al", 0.5143, 0.3358, 0.6472], ["O", 0.8553, 0.2602, 0.7645], ["Al", 0.5796, 0.9768, 0.7045], ["O", 0.6233, 0.2784, 0.6279], ["O", 0.8212, 0.2162, 0.8228], ["Al", 0.081, 0.8947, 0.9383], ["O", 0.8844, 0.3808, 0.9128], ["P", 0.6946, 0.4998, 0.7879], ["O", 0.5299, 0.4881, 0.6274], ["Al", 0.4679, 0.5169, 0.7548], ["O", 0.7943, 0.6892, 0.9583], ["Al", 0.8529, 0.2655, 0.6998], ["P", 0.402, 0.3926, 0.7019], ["O", 0.6764, 0.4786, 0.665], ["Al", 0.0613, 0.6238, 0.7888], ["O", 0.6343, 0.0111, 0.668], ["Al", 0.3136, 0.7348, 0.7464], ["O", 0.6773, 0.4186, 0.8154], ["O", 0.2803, 0.8129, 0.9198], ["Al", 0.8406, 0.4072, 0.7492], ["Al", 0.5963, 0.1305, 0.8709], ["O", 0.1866, 0.8598, 0.8707], ["O", 0.961, 0.94, 0.9595], ["Al", 0.9993, 0.7438, 0.6481], ["O", 0.9594, 0.5751, 0.8691], ["Al", 0.8133, 0.4453, 0.8899], ["P", 0.0065, 0.0134, 0.6601], ["Al", 0.2946, 0.96, 0.8998], ["O", 0.6755, 0.7977, 0.6278], ["Al", 0.1502, 0.671, 0.6872], ["O", 0.3144, 0.3543, 0.7722], ["O", 0.0415, 0.5209, 0.625], ["Al", 0.8519, 0.1113, 0.7469], ["Al", 0.6811, 0.9061, 0.892], ["O", 0.3329, 0.0568, 0.7879], ["Al", 0.7085, 0.2908, 0.8287], ["O", 0.2347, 0.0718, 0.726], ["O", 0.6976, 0.8522, 0.965], ["O", 0.6144, 0.672, 0.7301], ["O", 0.0187, 0.7336, 0.92], ["O", 0.1836, 0.5534, 0.6675], ["O", 0.5803, 0.036, 0.7852], ["Al", 0.0502, 0.499, 0.8485], ["O", 0.9997, 0.1123, 0.7372], ["O", 0.8428, 0.6748, 0.6276], ["Al", 0.6697, 0.4966, 0.9417], ["O", 0.3094, 0.6949, 0.9603], ["O", 0.2387, 0.8624, 0.6778], ["Al", 0.0126, 0.7425, 0.8825], ["O", 0.8722, 0.863, 0.8218], ["O", 0.4852, 0.4065, 0.7277], ["O", 0.3492, 0.1491, 0.6325], ["O", 0.4112, 0.3051, 0.6784], ["O", 0.3778, 0.8712, 0.8239], ["O", 0.8323, 0.6366, 0.79], ["Al", 0.4352, 0.8465, 0.9371], ["Al", 0.1454, 0.6935, 0.9429], ["P", 0.2195, 0.3903, 0.7886], ["O", 0.353, 0.58, 0.7438], ["O", 0.2431, 0.698, 0.7814], ["O", 0.7573, 0.0936, 0.6234], ["O", 0.3091, 0.519, 0.8069], ["Al", 0.2126, 0.8, 0.8384], ["O", 0.6884, 0.7227, 0.6783], ["Al", 0.1342, 0.1481, 0.7158], ["O", 0.8021, 0.3889, 0.7131], ["P", 0.588, 0.9126, 0.773], ["O", 0.5244, 0.7932, 0.6967], ["O", 0.0738, 0.7567, 0.8145], ["P", 0.863, 0.8933, 0.8524], ["Al", 0.8084, 0.4558, 0.6794], ["O", 0.9842, 0.5604, 0.7573], ["O", 0.8015, 0.8588, 0.9179], ["O", 0.9763, 0.6173, 0.674], ["O", 0.0464, 0.904, 0.7704], ["Al", 0.3081, 0.9771, 0.71], ["O", 0.4666, 0.0657, 0.8944], ["O", 0.9905, 0.4737, 0.812], ["Al", 0.7216, 0.9498, 0.648], ["O", 0.2073, 0.0255, 0.9199], ["O", 0.7101, 0.8285, 0.8625], ["O", 0.4998, 0.9861, 0.9609], ["Al", 0.6604, 0.1512, 0.6455], ["O", 0.7404, 0.9597, 0.7667], ["P", 0.1766, 0.5259, 0.6365], ["Al", 0.8699, 0.3666, 0.9471], ["O", 0.1348, 0.8223, 0.9656], ["O", 0.1558, 0.8377, 0.6268], ["O", 0.546, 0.8344, 0.9144], ["O", 0.0349, 0.0414, 0.6282], ["O", 0.8741, 0.0159, 0.6673], ["O", 0.5473, 0.1366, 0.8349], ["Al", 0.6795, 0.6306, 0.6468], ["O", 0.7968, 0.2942, 0.6662]]}, "definitions": "The barrier for holes is the channel's valence edge less the insulator's, and that for electrons is the insulator's conduction edge less the channel's. By our own rule, the glass's valence edge passes over one filled level for every 20 anions, which in oxides usually puts it 0.2 to 0.7 eV under the highest, and with nitrogen can put it further. Its conduction edge passes over up to as many empty levels that are spread over fewer than ten atoms.", "run_times": ["r²SCAN and HSE06 on the channel's crystal (4 atoms): 11 s on 16 vCPUs (Intel Xeon).", "melt, quench and vibrations of the glass with PET-MAD, 6 runs (119 atoms): 1,137 to 1,260 s each on 4 vCPUs (Intel Xeon).", "r²SCAN relaxation of the glass in the DFT code, 6 runs (119 atoms): 108 to 383 s each on 16 vCPUs (AMD EPYC, Intel Xeon).", "levels of the glass in the DFT code, once with HSE06 and twice with dielectric-dependent PBE0, 6 runs (119 atoms): 293 to 445 s each on 16 vCPUs (AMD EPYC).", "melt and quench of the insulator on the channel with PET-MAD, 10 runs (301 atoms): 725 to 1,901 s each on 16 vCPUs (AMD EPYC, Intel Xeon).", "r²SCAN relaxation of the stack in the DFT code, 10 runs (391 atoms): 341 to 1,658 s each on 16 vCPUs (AMD EPYC, Intel Xeon)."]}